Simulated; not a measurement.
{"formula": "Lu2BiO2", "space_group": "I4/mmm", "property": "relaxed structure and formation energy", "method": {"name": "r²SCAN", "program": "dft", "known_error": "On oxides and halides in our tests, it missed measured formation enthalpies by 0.07 eV per atom and volumes by 1% on average. Its competing phases and elements may have used any of our builds. Put on one zero, their energies agreed within 0.13 meV per atom in nine of ten, but about one magnetic run in fifty ended in another state."}, "notes": ["A learned potential took the relaxation's first steps, and DFT finished it. No distortion of lower symmetry was looked for, except any that an order of spins or orbitals brings, so the crystal may be unstable against one.", "The values with spin–orbit coupling rest on a further run, with no atom moved. All the others leave it out.", "The hull is built from a list of measured and predicted phases of these elements, in the same method. Most of those were relaxed by a learned potential and then loosely by DFT, which in a few left the potential's cell as it was.", "Without spin–orbit coupling, which lowers free atoms of Tl, Pb, Bi and Po, the cohesive energy is too high.", "The states at the Fermi level are averaged over about 0.1 eV.", "The formation energy is relative to hcp Lu (ferromagnetic in r²SCAN, unlike the real metal; the moments lower that metal by about 25 meV per Lu atom), rhombohedral Bi and O₂ molecules.", "Our list of phases has no other structure of this formula, so none was compared."], "structure": {"cell": {"a": 3.791, "c": 13.222}, "sites": [["Lu", "4e", 0, 0, 0.3313], ["Bi", "2a", 0, 0, 0], ["O", "4d", 0, 0.5, 0.25]], "relaxed_in": "r²SCAN", "before_relaxation": {"source": "a guess, made by putting other elements into another crystal's structure, and relaxing or resizing it with learned potentials", "space_group": "I4/mmm", "cell": {"a": 3.775, "c": 13.128}, "sites": [["Lu", "4e", 0, 0, 0.3319], ["Bi", "2a", 0, 0, 0], ["O", "4d", 0, 0.5, 0.25]]}}, "values": {"formation_energy_eV_per_atom": -2.867, "energy_above_hull_meV_per_atom": 0, "cohesive_energy_eV_per_atom": 6.19, "band_gap_eV": 0.0, "states_at_fermi_level_per_eV_per_atom": 0.11, "unenhanced_sommerfeld_coefficient_mJ_per_K2_per_mol_of_atoms": 0.25, "density_g_per_cm3": 10.33, "volume_Å3_per_atom": 19.0, "magnetic_order": "none", "formation_energy_with_spin_orbit_eV_per_atom": -2.859, "band_gap_with_spin_orbit_eV": 0.0, "states_at_fermi_level_with_spin_orbit_per_eV_per_atom": 0.11, "dimensions_of_bonding": 3, "is_polar": false, "nearest_neighbours_Å": {"Lu–O": 2.18, "Lu–Bi": 3.49}, "neighbours": {"Lu": "4 O at 2.18 Å, 4 Lu at 3.44 Å and 4 Bi at 3.49 Å", "Bi": "8 Lu at 3.49 Å", "O": "4 Lu at 2.18 Å"}, "shortest_distances_of_other_pairs_Å": {"Bi–Bi": 3.79}, "lowest_mixture_of_other_formulas": [{"formula": "Lu2O3", "space_group": "Ia-3", "share_of_atoms": 0.667, "formation_energy_eV_per_atom": -3.86, "structure_is_from": "the Materials Project"}, {"formula": "LuBi", "space_group": "Fm-3m", "share_of_atoms": 0.267, "formation_energy_eV_per_atom": -0.913, "structure_is_from": "the Materials Project"}, {"formula": "Bi", "share_of_atoms": 0.067}], "energy_above_that_mixture_meV_per_atom": -50}, "measured": ["Measured: band gap 0 eV (ThCr2Si2 type, a metal, no gap)."], "notes_on_the_results": {"notes": ["Through its 4 O, Lu shares edges with 4 Lu, and corners with 4 Lu (Lu–O–Lu 121°). That count leaves out Bi.", "The relaxed crystal is itself among the listed phases, one built by analogy with a form of Er₂BiO₂.", "No lower state came from starting with parallel spins."]}, "run_times": {"relaxation_and_ground_state": ["The learned potential PET-MAD, first guess at the structure, which DFT may not use (5 atoms): 13 s on 4 vCPUs (AMD EPYC).", "r²SCAN single point, 5 runs (5 atoms): from 7 s (100 k-points, spin-polarised) to 10 s (400 k-points, spin-polarised, light settings) on 4 vCPUs (AMD EPYC), summing to 41 s.", "r²SCAN relaxation (5 atoms, 400 k-points, 6 steps): 10 s on 4 vCPUs (AMD EPYC).", "r²SCAN single point with band energies (5 atoms, 512 k-points, bands at 210 k-points): 13 s on 4 vCPUs (AMD EPYC).", "r²SCAN single point with density of states (5 atoms, 243 k-points, 1,944-point k-mesh for the density of states): 12 s on 4 vCPUs (AMD EPYC).", "r²SCAN+SOC single point with density of states (5 atoms, 243 k-points, 1,944-point k-mesh for the density of states): 9 s on 16 vCPUs (AMD EPYC).", "Together these used 8.3 vCPU-minutes."]}}